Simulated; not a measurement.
{"formula": "YPd2Si2", "space_group": "I4/mmm", "property": "phonon-limited electrical resistivity", "method": {"name": "Harmonic phonons and their coupling to the electrons by linear response in r²SCAN, without spin–orbit coupling, and then the Boltzmann equation, whose result our own script scales to the converged plasma energy", "program": "dft", "known_error": "In our tests it gave 0.35 to 1.6 times the measured resistivities of 37 compounds, and typically 0.85 times."}, "notes": ["The mesh of phonons stands for a supercell 12 Å wide. The electrons' smearing of 0.4 eV, with which the phonons were calculated, can hide a weak charge-density wave. For the sums over the Fermi surface, the phonons and their coupling were interpolated onto a much denser mesh.", "The resistivity that is given without an axis is the inverse of the conductivity's mean over directions, the mean free path is a mean too, and the plasma energy a root mean square.", "In our tests on 20 superconductors, λ in r²SCAN was typically 1.5 times the value inferred from experiment."], "caution": "Some of these results are doubtful; see the notes after them.", "values": {"resistivity_300K_microohm_cm": 14, "resistivity_by_axis_300K_microohm_cm": {"a": 21, "c": 8.7}, "resistivity_rise_300K_percent_per_K": 0.37, "resistivity_77K_microohm_cm": 2.3, "resistivity_of_8nm_wire_along_best_of_three_axes_300K_microohm_cm": 16, "current_weighted_mean_free_path_300K_nm": 8.6, "drude_lifetime_300K_fs": 11, "electronic_thermal_conductivity_by_wiedemann_franz_300K_W_per_m_K": 52, "plasma_energy_eV": 5.6, "plasma_energy_by_axis_eV": {"a": 4.7, "c": 6.9}, "root_mean_square_fermi_speed_1e6_m_per_s": 0.7, "states_of_both_spins_at_fermi_level_per_eV_per_atom": 0.41, "electron_phonon_coupling_lambda": 0.38, "transport_electron_phonon_coupling": 0.4, "phonon_energy_below_which_half_of_the_transport_coupling_lies_meV": 15, "phonon_energy_below_which_half_of_the_resistivity_at_77K_lies_meV": 13}, "structure": {"cell": {"a": 4.137, "c": 9.916}, "sites": [["Y", "2a", 0, 0, 0], ["Pd", "4d", 0, 0.5, 0.25], ["Si", "4e", 0, 0, 0.3828]], "relaxed_in": "r²SCAN", "starting_structure": "a calculated one from the Materials Project"}, "ground_state": {"method": "r²SCAN", "program": "dft", "energy_above_hull_meV_per_atom": 0, "magnetic_order": "none"}, "notes_on_the_results": {"notes": ["In μΩ cm, the resistivity is 1207 times the transport coupling, λ_tr, over the square of the plasma energy in eV, times 0.94 for how fully 300 K excites the phonons, and times 0.96 for the rest: the current favours the states that scatter least, and the bands change within kT of the Fermi level. The rise with temperature and the value at 77 K are by Ziman's formula, which at 77 K lay 10 to 80% above the full Boltzmann equation in our tests.", "The wire is a square one along c, the best of three directions at right angles, whose walls scatter every electron diffusely. Wires in other directions may differ: in our two tests on cubic metals, they gave up to 7% more in NiAl, and about twice as much in ReO₃.", "The mean free path isn't scaled to the converged plasma energy, and its convergence with the mesh for the Fermi surface wasn't checked. With an eighth of the points on the mesh for the Fermi surface, the resistivity comes out within 1%, and the wire's differs by under 1%. The full mesh's density of states is within 3% of the converged one. The phonons' own mesh wasn't refined. At q = (0.5, 0, 0.5) in the reciprocal axes of the cell that is given, where a distortion would double the primitive cell, the phonons are merely interpolated, so an instability there could be missed."]}, "run_times": {"this_property": ["r²SCAN single point, 2 runs (5 atoms): 5 s (128 k-points) and 11 s (1,125 k-points) on 4 vCPUs (Intel Xeon).", "r²SCAN relaxation (5 atoms, 512 k-points, 3 steps): 10 s on 4 vCPUs (Intel Xeon).", "r²SCAN DFPT electron–phonon coupling with its ground state, Boltzmann resistivity and Eliashberg equations (5 atoms, 432 k-points, 16-point q-mesh, 16,000-point fine k- and q-mesh): 52 min on 16 vCPUs (Intel Xeon).", "Together these used 14 vCPU-hours."]}}